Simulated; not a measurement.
{"formula": "Ni2MnSi", "space_group": "Fm-3m", "property": "magnetic ground state among collinear orders", "method": {"name": "r²SCAN", "program": "dft", "known_error": "On metals of V to Ni other than oxides and halides in our tests, it told rightly whether a magnet has a net moment or is an antiferromagnet in 82 of 96, made strong magnets' net moments 14% too large on average, and gave moments to 13 of 22 that have no magnetic order. Its competing phases and elements may have used any of our builds. Put on one zero, their energies agreed within 0.13 meV per atom in nine of ten, but about one magnetic run in fifty ended in another state."}, "notes": ["The moments are spins alone, and a site's is that within a sphere whose radius is about 0.4 of its atom's shortest bond.", "Moments that are too large can reverse the polarisation's sign, as they do in iron.", "In our tests r²SCAN made most magnetic metals' net moments too large, a few by over half. A weak moment can be several times too large, and even a large one may not be real."], "caution": "Some of these results are doubtful; see the notes after them.", "structure": {"cell": {"a": 5.663}, "sites": [["Ni", "8c", 0.25, 0.25, 0.25], ["Mn", "4a", 0, 0, 0], ["Si", "4b", 0.5, 0.5, 0.5]], "relaxed_in": "r²SCAN", "starting_structure": "a calculated one from the Open Quantum Materials Database"}, "values": {"magnetic_order": "ferromagnetic", "kind_of_order_is_decided_in_this_method": true, "net_moment_μB_per_formula_unit": 4.29, "magnetisation_T": 1.1, "site_moments_μB": {"Ni": 0.33, "Mn": 3.58}, "spin_polarisation_at_fermi_level_percent": -23, "list_of_orders": [{"order": "parallel spins", "energy_meV_per_magnetic_atom": 0}, {"order": "spins opposed in 1/4 of the Mn–Mn pairs at 4.00 Å and half at 5.66 Å", "energy_meV_per_magnetic_atom": 59}, {"order": "spins opposed in half of the Mn–Mn pairs at 4.00 Å and all at 5.66 Å", "energy_meV_per_magnetic_atom": 97}, {"order": "spins opposed in 2/3 of the Mn–Mn pairs at 4.00 Å and 1/3 at 5.66 Å", "energy_meV_per_magnetic_atom": 106}]}, "ground_state": {"method": "r²SCAN", "program": "dft", "energy_above_hull_meV_per_atom": 74}, "notes_on_the_results": {"notes": ["By their coarse meshes of k-points, the list's energies can be several meV off.", "The polarisation is averaged over about 0.1 eV, and is negative since it favours the minority spin.", "This is the lowest state found from six collinear starts. The list's distances and energies, per Mn, are from rougher runs with fewer k-points, on the structure relaxed from parallel spins. With the two compared states relaxed and with the full k-points, the best other state of short period (spins opposed in half of the pairs at 4.00 Å and all at 5.66 Å) lies 72 meV per Mn higher. An order that turns over less often, as with two layers up and two down, or unevenly, as with one spin in four, lies closer to parallel spins, at +59 meV per Mn in the rougher runs, but isn't counted as the best other state. The list leaves out further states, from +134 up."]}}